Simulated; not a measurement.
{"formula": "In4GeSb2Po", "space_group": "I-42m", "property": "Mössbauer parameters", "of": {"nucleus": "121Sb"}, "method": {"name": "r²SCAN+rVV10", "program": "dft", "known_error": "In our tests its isomer shifts missed 16 measured ones by 0.5 mm/s on average, and its quadrupole couplings missed 83 measured ones of various elements, three of them Sb's, by 10% in the median."}, "notes": ["The parameters are for atoms at rest. Velocities are for the γ ray of 37.13 keV. The coupling is eQVzz, for the ground level's tabulated quadrupole moment Q of −543 mb (Stone, IAEA, INDC(NDS)-0833, 2021).", "The isomer shift is against InSb, from the density at the nucleus by a straight line that is fitted to the measured shifts of 16 sites. In our tests that line put InSb itself at +0.47 mm/s, and not at zero. How well it ranks similar crystals hasn't been tested.", "Spin–orbit coupling is left out, which can move the gradients at and beside In, Sb and Po. In our tests it moved some heavy elements' by next to nothing, and Bi's in Bi₂Se₃ by over half.", "The remaining notes are on the crystal's structure and ground state.", "Nearly all the compounds of Po from which the hull is built are copies of like elements' compounds, so a missing competing phase is likelier than usual."], "caution": "The crystal's structure or ground state is in some doubt; see the notes after the results.", "structure": {"cell": {"a": 6.491, "c": 12.977}, "sites": [["In", "8i", 0.2242, 0.2242, 0.1242], ["Ge", "2a", 0, 0, 0], ["Sb", "4d", 0, 0.5, 0.25], ["Po", "2b", 0, 0, 0.5]], "relaxed_in": "r²SCAN+rVV10", "starting_structure": "a guess, made by putting other elements into another crystal's structure, with its cell estimated from like compounds, by learned potentials and a fit to DFT's volumes"}, "values": {"sites": {"Sb": {"isomer_shift_mm_per_s": 0.37, "quadrupole_coupling_mm_per_s": -0.25, "Vzz_1e21_V_per_m2": 0.57, "asymmetry": 0, "Vzz_axis": "along c"}}}, "ground_state": {"method": "r²SCAN+rVV10", "program": "dft", "energy_above_hull_meV_per_atom": 12, "magnetic_order": "none"}, "notes_on_the_results": {"notes": ["By Löwdin's projections, Sb's valence shell holds 1.47 s and 3.52 p electrons, of which the p orbital along the axis of Vzz holds 1.17 electrons, and the two across it 1.18 each on average. These counts move charge from anions to cations, so they compare only between sites with like neighbours, and to about 0.03 electron. In our tests an imbalance of under 0.2 electron followed the gradient poorly. In a few test crystals an s electron was worth about −19 mm/s of shift, and a p electron +1.", "The remaining notes are on the crystal's structure and ground state.", "The ground state's bands, in r²SCAN+rVV10, touch or overlap only slightly, and that functional can close a real gap."]}, "run_times": {"this_property": ["r²SCAN+rVV10 single point with electric field gradients, 2 runs (8 atoms): 23 s (800 k-points) and 40 s (1,600 k-points) on 16 vCPUs (Intel Xeon).", "r²SCAN+rVV10 single point (8 atoms, 392 k-points): 65 s on 4 vCPUs (Intel Xeon).", "Together these used 21 vCPU-minutes."]}}